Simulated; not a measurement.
{"formula": "Na3In2(PO4)3", "space_group": "C2/c", "property": "surface energy and band edges", "of": {"face": "(0 1 0)", "termination": "half a plane of Na2O4, with Na at 0.20 Å beneath it as cut"}, "method": {"name": "r²SCAN on a slab, with HSE06 for the band edges that are marked so", "program": "dft", "known_error": "In our tests on ten faces, ionisation energies were on average 0.4 eV off in HSE06 and 0.8 in r²SCAN, and up to 1.1 and 1.7 too low (MgO), and seven faces' affinities 0.3 and 0.4 eV off on average, and up to 0.9 and 1.2; the surface energy is untested."}, "notes": ["The band edges are the crystal's own, and leave out the face's states in the gap.", "The cut leaves half of one plane on each side, and a face that ends in a whole plane can have very different values.", "The cut breaks 18.7 Na–O (2.37 to 3.02 Å) and 5.3 In–O (2.14 Å) bonds per nm², for the two new faces together.", "The slab is bare and stoichiometric. A learned potential (PET-OMat) chose its cut and starting positions, from which r²SCAN relaxed it, with its middle held. A reconstruction may have been missed.", "The remaining notes are on the crystal's structure and ground state.", "The gap in r²SCAN is typically 20 to 30% too narrow, by our tests."], "caution": "The crystal's structure or ground state is in some doubt; see the notes after the results.", "values": {"surface_energy_J_per_m2": 0.91, "ionisation_energy_eV": 7.15, "electron_affinity_eV": 2.93, "ionisation_energy_hse06_eV": 7.99, "electron_affinity_hse06_eV": 2.63, "gap_at_face_eV": 2.92, "filled_surface_states_above_valence_top_eV": 0.93, "empty_surface_states_below_conduction_bottom_eV": 0.38, "tensile_surface_stress_averaged_over_directions_N_per_m": 0.9, "outer_atoms_move_out_from_slab_middle_A": {"O": -0.01, "Na": 0.01}}, "structure": {"cell": {"a": 12.454, "b": 12.787, "c": 6.605, "beta": 114.15}, "sites": [["Na", "4a", 0, 0, 0], ["Na", "4e", 0, 0.2241, 0.25], ["Na", "4e", 0, 0.5171, 0.25], ["In", "8f", 0.2276, 0.3439, 0.1561], ["P", "4e", 0, 0.7738, 0.25], ["P", "8f", 0.2388, 0.3982, 0.634], ["O", "8f", 0.051, 0.2971, 0.9561], ["O", "8f", 0.0889, 0.1518, 0.7162], ["O", "8f", 0.1365, 0.0764, 0.3316], ["O", "8f", 0.1648, 0.4983, 0.6224], ["O", "8f", 0.1708, 0.3368, 0.4171], ["O", "8f", 0.2377, 0.3291, 0.8288]], "relaxed_in": "r²SCAN", "starting_structure": "a calculated one from the Materials Project", "slab": {"atoms": 120, "thickness_A": 19.2, "surface_cell": {"a": 6.61, "b": 11.46, "gamma": 97.6}}}, "ground_state": {"method": "r²SCAN", "program": "dft", "energy_above_hull_meV_per_atom": 0, "magnetic_order": "none"}, "notes_on_the_results": {"notes": ["The remaining notes are on the crystal's structure and ground state.", "Learned potentials relaxed some other structures of this formula and put them higher, and DFT didn't calculate them, so one may still be lower."]}, "run_times": {"this_property": ["The learned potential PET-OMat, first guess at the structure, which DFT may not use (40 atoms): 13 s on 4 vCPUs (AMD EPYC).", "The learned potential PET-OMat, screening and relaxations of candidate slabs, 4 runs: from 3.4 min (at most 128 atoms, 1 face) to 16 min (at most 128 atoms, 12 faces) on 16 vCPUs (AMD EPYC), summing to 37 min.", "r²SCAN relaxation in a fixed cell, 5 runs (6 k-points, cell with vacuum): from 32 s (80 atoms, 6 steps) to 54 s (120 atoms, 6 steps) on 16 vCPUs, summing to 3.4 min.", "r²SCAN single point, 10 runs: from 6 s (40 atoms, 36 k-points) to 70 s (120 atoms, 8 k-points, cell with vacuum) on 16 vCPUs, summing to 6.3 min.", "r²SCAN single point (80 atoms, 2 k-points, cell with vacuum): 36 s on 4 vCPUs (Intel Xeon).", "r²SCAN single point with band energies, 2 runs (120 atoms, 8 k-points, cell with vacuum): 1.9 min (bands at 14 k-points) and 2.1 min (bands at 17 k-points) on 16 vCPUs (AMD EPYC).", "r²SCAN single point with band energies, 2 runs (40 atoms, bands at 1 k-point): 8 s (18 k-points) and 17 s (12 k-points) on 4 vCPUs.", "HSE06 single point with band energies (40 atoms, 12 k-points, bands at 1 k-point): 27 s on 16 vCPUs (Intel Xeon).", "HSE06 single point, 2 runs (80 atoms, cell with vacuum): 39 s (2 k-points) and 2.0 min (4 k-points) on 16 vCPUs.", "Together these used 14 vCPU-hours.", "These runs were for 3 cuts of its faces together."]}}